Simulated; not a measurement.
{"formula": "Ba2MgWO6", "space_group": "Fm-3m", "property": "the optical frequencies, with the atoms that move in each", "method": {"name": "lattice dynamics at Γ, starting from the crystal as relaxed in vdW-DF-cx", "program": "VASP 6.6.1", "run_in": "vdW-DF-cx", "as_run": ["VASP calculated the vibrations at Γ from displacements in vdW-DF-cx, for the relaxed crystal."], "in_general": "The harmonic frequencies at the zone centre of the primitive cell are calculated in the ground state's own method and magnetic order, for a metal or an insulator. They leave out the longitudinal shift, anharmonicity and the rest of the zone, so they can't show that a crystal is stable. Against 15 or more crystals' measurements, r²SCAN's and HSE06's highest frequency was typically 2 or 3% off, more if soft. Our DFT code gives the force constants, or VASP the forces on displaced atoms, from which our own scripts take them. The scripts impose the crystal's symmetry and the acoustic sum rule, and find the modes."}, "notes": ["VASP calculated the vibrations at Γ from displacements in vdW-DF-cx, for the relaxed crystal."], "values": {"lowest_optical_vibration_at_Γ_in_cm⁻¹": 119, "highest_vibration_at_Γ_without_the_longitudinal_shift_in_cm⁻¹": 806}, "structure": {"cell": {"a": 8.089}, "sites": [["Ba", "8c", 0.25, 0.25, 0.25], ["Mg", "4a", 0, 0, 0], ["W", "4b", 0.5, 0.5, 0.5], ["O", "24e", 0.2609, 0, 0]], "relaxed_in": "vdW-DF-cx", "starting_structure": "a measured one from the Crystallography Open Database"}, "notes_on_the_results": {"notes": ["Optical vibrations at Γ in cm⁻¹, each with the element that has the largest share of its kinetic energy: 119 (×3, 100% Ba), 128 (×3, 100% O), 134 (×3, 52% Ba), 260 (×3, 100% O), 290 (×3, 59% O), 328 (×3, 68% Mg), 425 (×3, 100% O), 569 (×2, 100% O), 600 (×3, 96% O), 806 (100% O). In a polar crystal these are the transverse frequencies.", "Each element's frequency in cm⁻¹, if one of its atoms moved in every primitive cell, all in step, with the other atoms held, as a root mean square over sites and directions: Ba 110, Mg 310, W 231 and O 430. The root mean square of all the frequencies at Γ, with the three acoustic ones as zero, is 358 cm⁻¹."]}, "run_times": {"this_calculation": ["VASP, vdW-DF-cx forces in one displaced cell for Γ phonons, 10 runs (10 atoms, 5×5×5 k-mesh): 83 s to 3.0 min each on 16 vCPUs, summing to 20 min."]}}